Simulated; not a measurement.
{"formula": "Fe3Al2B2", "space_group": "P2/m", "property": "altermagnetism and spin splitting", "method": {"name": "r²SCAN", "program": "dft", "known_error": "Its classing of a given order agreed with a second analysis for all 137 antiferromagnets in our tests, so it is as sure as the calculated order and structure."}, "notes": ["In the calculated order, spins are parallel out to 2.66 Å, and opposed in all of the Fe3–Fe3 pairs at 2.68 Å and in none of the Fe2–Fe3 pairs at 2.69 Å. An element's sites are numbered as they come in the structure. The real crystal's pattern can be another.", "The remaining notes are on the crystal's structure and ground state.", "r²SCAN puts the magnetic metals Cr, Fe and Co too low in energy beside many of their compounds, so one that has been made can seem unstable, most of all where that element is among its competing phases.", "r²SCAN can give a metal moments that are too large, or that the real one lacks, and can choose the wrong order."], "values": {"is_altermagnet": false, "largest_spin_moment_within_a_sphere_μB": 1.73}, "structure": {"cell": {"a": 5.744, "b": 2.799, "c": 8.689, "beta": 98.51}, "sites": [["Fe", "2m", 0.0362, 0, 0.2216], ["Fe", "2m", 0.2305, 0, 0.548], ["Fe", "2m", 0.4458, 0, 0.8447], ["Al", "2n", 0.234, 0.5, 0.0114], ["Al", "2n", 0.3989, 0.5, 0.341], ["B", "2n", 0.0289, 0.5, 0.4011], ["B", "2n", 0.228, 0.5, 0.7413]], "relaxed_in": "r²SCAN", "starting_structure": "a calculated one from the Open Quantum Materials Database"}, "ground_state": {"method": "r²SCAN", "program": "dft", "energy_above_hull_meV_per_atom": 3, "magnetic_order": "antiferromagnetic"}, "notes_on_the_results": {"notes": ["It isn't an altermagnet, since a translation takes one spin's atoms to the other's, which makes the two spins' bands the same at every k-point. None of the orders that were searched is one."]}}